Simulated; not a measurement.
{"formula": "Nd2Zr2O7", "space_group": "Fd-3m", "property": "relaxed structure and ground state", "method": {"name": "BLYP", "program": "our DFT code", "in_general": "The crystal is relaxed with density functional theory in our DFT code, a plane-wave PAW code, using BLYP, a GGA functional, with spin. DFT starts from a learned potential's guess (PET-MAD or PET-OMat) where that lies near the starting structure, and from the starting structure too where the guess goes far. A few collinear magnetic orders are tried wherever a moment survives, and the relaxation keeps the starting symmetry unless such an order lowers it. All this is at 0 K, for perfectly ordered crystals, without zero-point energy, spin–orbit coupling, a Hubbard U or long-range dispersion forces.", "caveats": ["Holding 4f in the core can leave false steps in formation energy against La and Lu, which keep it in the valence. We haven't measured them in BLYP. A frozen 4f shell overstates the lanthanides' contraction. In our r²SCAN tests against measured cells, insulators' volumes were typically 2% too large with Pr or Nd and 1 to 2% too small with Dy to Tm, against 0.5% too large with Y, La or Lu.", "Our PAW files hold the 4f electrons of Nd in the core, as those of a trivalent ion, so its 4f moments and levels are left out unless a method treats that shell by name."]}, "notes": ["Nd is calculated as trivalent, with its 4f electrons held in the core, so their moment and levels are left out. Its PAW file is pslibrary's, regenerated by Quantum ESPRESSO 7.5's atomic code with an added f projector that was set by agreement with VASP.", "Holding 4f in the core can leave false steps in formation energy against La and Lu, which keep it in the valence. We haven't measured them in BLYP. A frozen 4f shell overstates the lanthanides' contraction. In our r²SCAN tests against measured cells, insulators' volumes were typically 2% too large with Pr or Nd and 1 to 2% too small with Dy to Tm, against 0.5% too large with Y, La or Lu."], "structure": {"origin_choice": 2, "cell": {"a": 10.873}, "sites": [["Nd", "16c", 0, 0, 0], ["Zr", "16d", 0.5, 0.5, 0.5], ["O", "8a", 0.125, 0.125, 0.125], ["O", "48f", 0.4168, 0.125, 0.125]], "relaxed_in": "BLYP", "starting_structure": "a measured one from the Crystallography Open Database", "before_relaxation": {"space_group": "Fd-3m", "origin_choice": 2, "cell": {"a": 10.684}, "sites": [["Nd", "16c", 0, 0, 0], ["Zr", "16d", 0.5, 0.5, 0.5], ["O", "8a", 0.125, 0.125, 0.125], ["O", "48f", 0.4154, 0.125, 0.125]]}}, "values": {"volume_Å3_per_atom": 14.61, "density_g_per_cm3": 6.02, "formation_energy_eV_per_atom": -3.593, "band_gap_eV": 3.65, "least_direct_gap_eV": 3.69, "magnetic_order_without_4f_moments": "none"}, "measured": ["Measured at an unlisted temperature: a = 10.684 Å (Physica Status Solidi, Sectio B: Basic Research 101, 765, 1980; COD 1530978). The relaxed volume is 5.4% larger. In the measured cell, the relaxed fractional coordinates put every atom within 0.02 Å of its measured place."], "notes_on_the_results": {"notes": ["Relaxed Nd₂Zr₂O₇: space group Fd-3m, 22 atoms in the primitive cell, 14.61 Å³ per atom, 6.02 g/cm³", "Neighbours: Nd has 8 O (2 at 2.35 and 6 at 2.64 Å, the nearest two 180° apart). Zr has 6 O at 2.12 Å [ZrO₆ octahedron, angles 82 to 98°]. O1 has 4 Nd at 2.35 Å. O2 has 2 Zr at 2.12 Å (130° apart) and 2 Nd at 2.64 Å. The shortest Nd–Nd distance is 3.84 Å, Nd–Zr 3.84 Å and Zr–Zr 3.84 Å.", "Formation energy: −3.593 eV per atom, from double hcp Nd (space group P6_3/mmc), hcp Zr (space group P6_3/mmc) and O₂ molecules.", "Magnetism: no moments survive from a start with parallel spins. Nd's 4f moment is left out, since its 4f electrons are held in the core.", "Band gap (BLYP): 3.65 eV, indirect, from X to Γ. The least direct gap is 3.69 eV, at Γ."]}, "run_times": {"this_calculation": ["The learned potential PET-OMat, first guess at the structure, which DFT may not use (22 atoms): 9 s on 4 vCPUs (AMD EPYC).", "Our DFT code, BLYP single point, 2 runs (22 atoms): 8 s (5×5×5 k-mesh) and 9 s (3×3×3 k-mesh, spin-polarised) on 4 vCPUs (AMD EPYC).", "Our DFT code, BLYP relaxation (22 atoms, 3×3×3 k-mesh, 6 steps): 45 s on 4 vCPUs (AMD EPYC).", "Our DFT code, BLYP single point with band energies, 2 runs (22 atoms, 3×3×3 k-mesh): 6 s (bands at 5 k-points) and 11 s (bands at 21 k-points) on 4 vCPUs (AMD EPYC).", "Together these used 5.9 vCPU-minutes."]}}